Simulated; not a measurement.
{"formula": "Y4Al4O11", "space_group": "P1", "property": "large polarons", "method": {"name": "r²SCAN, by Fröhlich's model and Feynman's solution of it, from the band masses, the Born charges and the vibrations at Γ", "program": "dft", "known_error": "In our tests on six simple semiconductors and halides, the electrons' coupling lay within 20% of the value that follows from measurements in five (listed by Devreese, arXiv:cond-mat/0004497) and was half of it in CuCl (whose measured phonon we took from memory), and holes, edges of d or f bands and compounds of Pb, Bi or Po weren't tested."}, "notes": ["Masses are in electron masses, at the polar phonons' energy from each band edge, and α is the Fröhlich coupling. The model leaves out short-range forces, which can trap a carrier whatever its α.", "Here k is in the reciprocal vectors of the cell that is given.", "The remaining notes are on the crystal's structure and ground state.", "The gap in r²SCAN is typically 20 to 30% too narrow, by our tests."], "structure": {"cell": {"a": 5.183, "b": 5.309, "c": 7.375, "alpha": 89.96, "beta": 89.92, "gamma": 89.84}, "sites": [["Y", "1a", 0, 0, 0], ["Y", "1a", 0.0222, 0.1017, 0.5], ["Y", "1a", 0.4956, 0.6001, 0.5039], ["Y", "1a", 0.5221, 0.4998, 0.0019], ["Al", "1a", 0.0102, 0.5513, 0.2509], ["Al", "1a", 0.0111, 0.5493, 0.7503], ["Al", "1a", 0.5112, 0.0492, 0.751], ["Al", "1a", 0.5113, 0.0505, 0.2516], ["O", "1a", 0.0941, 0.5709, 0.0002], ["O", "1a", 0.2194, 0.8424, 0.294], ["O", "1a", 0.2186, 0.8432, 0.707], ["O", "1a", 0.3032, 0.3432, 0.2966], ["O", "1a", 0.4267, 0.0738, 0], ["O", "1a", 0.5908, 0.0321, 0.5018], ["O", "1a", 0.7177, 0.7579, 0.7944], ["O", "1a", 0.7194, 0.7603, 0.2058], ["O", "1a", 0.8018, 0.2588, 0.7934], ["O", "1a", 0.8037, 0.2583, 0.2066], ["O", "1a", 0.9266, 0.531, 0.5004]], "relaxed_in": "r²SCAN", "starting_structure": "a calculated one from the Open Quantum Materials Database"}, "values": {"electron_frohlich_coupling": 3.44, "electron_polaron_binding_meV": 274, "electron_polaron_mass_m_e": 5.2, "hole_frohlich_coupling": 2.75, "hole_polaron_binding_meV": 216, "hole_polaron_mass_m_e": 2.8, "mean_longitudinal_polar_phonon_meV": 76}, "ground_state": {"method": "r²SCAN", "program": "dft", "energy_above_hull_meV_per_atom": 82, "magnetic_order": "none"}, "notes_on_the_results": {"notes": ["ε∞ is 4.64 and ε₀ is 18.8, and 1/ε∞ − 1/ε₀, as a mean over directions, is 0.162. The longitudinal polar modes that screen most lie between 40 and 92 meV.", "Electrons, at Γ: the conductivity mass is 2.3, and α uses ⟨√m⟩² = 2.5. Summed over the polar modes, α is 3.44, and with a mean phonon of 76 meV the length √(ħ/2mω) is 4.5 Å. The polaron is bound by 274 meV, and its mass is 5.2. By direction and band, the masses run from about 1.3 to 4.2 or more, so one mass stands for them only roughly. So heavy a carrier, with so short a length, may really be a small polaron, which this model doesn't describe.", "Holes, at the zone-boundary point k = (0.5, 0.5, 0.5): the conductivity mass is 1.2, and α uses ⟨√m⟩² = 1.5. Summed over the polar modes, α is 2.75, and with a mean phonon of 76 meV the length √(ħ/2mω) is 5.7 Å. That is only a few atomic spacings, so the model's values are rough, and the carrier may well trap itself and hop. The polaron is bound by 216 meV, and its mass is 2.8. With the band's anisotropy, the coupling adds to the polaron's mass, to first order, as α = 3.81 would in a round band. By direction and band, the masses run from about 0.60 to 27 or more, so one mass stands for them only roughly. Many carriers would lie further from the edge than the band was followed, so the conductivity mass and the polaron's mass are rough. The band is no ellipsoid, and by a rough estimate its warping could change the polaron's mass by a tenth to a fifth.", "Each band within 0.12 eV of an edge is calculated out to 0.4 Å⁻¹ from it, and interpolated smoothly between the calculated directions. The conductivity mass is from the carriers' mean squared speed in those bands, by Boltzmann's weights. Their kT is set to two fifths of the phonons' energy, so that a parabolic band's current would be carried at that energy.", "For the coupling and the range of masses, a band is taken as a parabola in each direction, which understates α and the polaron's mass where it flattens further out. Where it doesn't reach the phonons' energy, the parabola is fitted where it comes nearest to that, and is rough. In the coupling, a split-off band counts by its Boltzmann factor at 300 K, or is left out if it's over 0.04 eV away and flat in some direction. A polaron's mass is the conductivity mass times the factor that Feynman's whole solution gives for the ellipsoid that best fits its band."]}, "run_times": {"this_property": ["r²SCAN DFPT Γ-point phonons, permittivity and Born charges with their ground state (19 atoms, 72 k-points, further k-points of its own for the field's response): 58 s on 16 vCPUs (AMD EPYC).", "r²SCAN single point with band energies (19 atoms, 48 k-points, bands at 189 k-points): 14 s on 16 vCPUs (AMD EPYC).", "r²SCAN single point with band energies (19 atoms, 48 k-points, bands at 189 k-points): 3 s on one H100 GPU.", "r²SCAN single point with band energies, 2 runs (19 atoms, 48 k-points, bands at 15 k-points): 20 to 23 s each on 4 vCPUs (Intel Xeon).", "r²SCAN single point with band energies (19 atoms, 48 k-points, bands at 190 k-points): 87 s on 4 vCPUs (Intel Xeon).", "Together these used 28 vCPU-minutes and 3 s of an H100."]}}